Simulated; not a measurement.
{"formula": "Sr2Ru3O10", "space_group": "P-1", "property": "Raman spectrum", "method": {"name": "harmonic modes at Γ, from force constants by displacements in r²SCAN", "program": "The DFT code, with our own scripts for the modes and their symmetries", "known_error": "In our tests on 11 magnets with a gap, ten of them with a U, half of 62 measured Raman lines were met within 1.2%, and nine in ten within 3.8%; none of those crystals had an imaginary mode at Γ."}, "notes": ["Only a few kinds of bond are examined in naming a mode's motion, so it may also stretch others.", "Scattering by magnons is left out.", "Wavevectors q are in the reciprocal axes of the conventional cell.", "The remaining notes are on the crystal's structure and ground state.", "r²SCAN can choose the wrong magnetic order, or give one to a crystal that really has none."], "caution": "Some of these results are doubtful; see the notes after them.", "values": {"lines_allowed_by_symmetry": 21, "strongest_line_cm-1": null, "strongest_line_percent_of_area": null, "strongest_line_efficiency_1e-9_per_cm_per_sr": null, "total_efficiency_1e-9_per_cm_per_sr": null, "lines": [{"frequency_cm-1": 55, "symmetry": "Ag", "kinetic_energy_and_motion": "Sr 52%, O 35%"}, {"frequency_cm-1": 103, "symmetry": "Ag", "kinetic_energy_and_motion": "Sr 97%"}, {"frequency_cm-1": 123, "symmetry": "Ag", "kinetic_energy_and_motion": "Ru 73%, Sr 24%"}, {"frequency_cm-1": 135, "symmetry": "Ag", "kinetic_energy_and_motion": "O 68%, Sr 32%"}, {"frequency_cm-1": 149, "symmetry": "Ag", "kinetic_energy_and_motion": "O 58%, Ru 25%, Sr 17%"}, {"frequency_cm-1": 171, "symmetry": "Ag", "kinetic_energy_and_motion": "Sr 68%, O 31%"}, {"frequency_cm-1": 210, "symmetry": "Ag", "kinetic_energy_and_motion": "Ru 62%, O 31%"}, {"frequency_cm-1": 289, "symmetry": "Ag", "kinetic_energy_and_motion": "O 73%, Ru 27%"}, {"frequency_cm-1": 300, "symmetry": "Ag", "kinetic_energy_and_motion": "O 62%, Ru 38%"}, {"frequency_cm-1": 318, "symmetry": "Ag", "kinetic_energy_and_motion": "O 99%"}, {"frequency_cm-1": 373, "symmetry": "Ag", "kinetic_energy_and_motion": "O 95%"}, {"frequency_cm-1": 386, "symmetry": "Ag", "kinetic_energy_and_motion": "O 86%; stretches Ru–O"}, {"frequency_cm-1": 407, "symmetry": "Ag", "kinetic_energy_and_motion": "O 95%"}, {"frequency_cm-1": 453, "symmetry": "Ag", "kinetic_energy_and_motion": "O 99%"}, {"frequency_cm-1": 472, "symmetry": "Ag", "kinetic_energy_and_motion": "O 93%"}, {"frequency_cm-1": 510, "symmetry": "Ag", "kinetic_energy_and_motion": "O 100%; stretches Ru–O"}, {"frequency_cm-1": 563, "symmetry": "Ag", "kinetic_energy_and_motion": "O 83%, Ru 17%; stretches Ru–O"}, {"frequency_cm-1": 607, "symmetry": "Ag", "kinetic_energy_and_motion": "O 95%; stretches Ru–O"}, {"frequency_cm-1": 612, "symmetry": "Ag", "kinetic_energy_and_motion": "O 92%; stretches Ru–O"}, {"frequency_cm-1": 689, "symmetry": "Ag", "kinetic_energy_and_motion": "O 100%; stretches Ru–O"}, {"frequency_cm-1": 740, "symmetry": "Ag", "kinetic_energy_and_motion": "O 100%; stretches Ru–O"}], "optical_modes_by_where_symmetry_allows_them": {"Raman": "21Ag", "infrared": "21Au"}}, "structure": {"cell": {"a": 5.873, "b": 6.189, "c": 6.404, "alpha": 75.55, "beta": 89.76, "gamma": 62.93}, "sites": [["Sr", "2i", 0.3212, 0.3408, 0.8521], ["Ru", "1a", 0, 0, 0], ["Ru", "2i", 0.2526, 0.9963, 0.5001], ["O", "2i", 0.111, 0.7606, 0.5565], ["O", "2i", 0.1432, 0.6638, 0.0792], ["O", "2i", 0.2589, 0.9995, 0.1971], ["O", "2i", 0.2712, 0.9742, 0.8085], ["O", "2i", 0.3811, 0.2419, 0.4622]], "relaxed_in": "r²SCAN", "starting_structure": "a calculated one from the Materials Project"}, "ground_state": {"method": "r²SCAN", "program": "dft", "energy_above_hull_meV_per_atom": 80, "magnetic_order": "antiferromagnetic"}, "notes_on_the_results": {"notes": ["The lines' areas aren't calculated. The DFT code gives a magnet's only in a GGA, and in PBEsol without a U this one has no gap, or almost none.", "An imaginary frequency means that in r²SCAN the crystal would distort along that vibration. Moving the atoms along the vibration at 121i cm⁻¹ would lower the space group to P1.", "An imaginary mode, Au at 121i cm⁻¹, isn't Raman-active, and so isn't among the lines.", "Its harmonic spectrum, by frozen waves, has a mode of 169i cm⁻¹ at q = (0, 0, 1/2), so the crystal may distort at 0 K, and all of this is for the undistorted structure.", "The remaining notes are on the crystal's structure and ground state.", "The crystal's relaxation began in space group C2/m with 15 atoms in the primitive cell, and didn't keep that symmetry.", "Without a U, the gap in r²SCAN of a compound with moments on an open d shell can be several times too narrow.", "The ground state leaves out spin–orbit coupling, which is strong on Ru, and can change or remove the moments, and with them the order and any gap."]}, "run_times": {"this_property": ["r²SCAN finite-difference Γ-point phonons with their ground state (30 atoms, 100 k-points, spin-polarised): 3.3 h on 16 vCPUs (AMD EPYC).", "PBEsol single point (30 atoms, 24 k-points, spin-polarised): 8 s on 16 vCPUs (AMD EPYC).", "Together these used 52 vCPU-hours."]}}